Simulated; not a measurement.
{"formula": "ScPd2Si2", "space_group": "I4/mmm", "property": "orbital make-up of the electronic states", "method": {"name": "r²SCAN, with Löwdin's projections of the states", "program": "our DFT code", "known_error": "In our tests on 61 crystals, our DFT code and VASP agreed within 0.05 eV on a centre and 1 point on a share nine times in ten, but another choice of orbitals often changes a share by 10 to 60% of itself, and typically moves a centre by 0.1 eV, or by 0.3 for an early metal's d and 0.7 for a metal's p."}, "notes": ["Our DFT code projects the states on free atoms' orbitals, made orthogonal by Löwdin's method, and our own script averages over energy, so counts and shares are approximate.", "A shell's centre is the mean energy of the middle 80% of its filled states, over all its element's atoms, and its marks are the means around their 10% and 90% points. Its count includes its share of the bonds, so a formally empty shell has one too.", "Energies are from the Fermi level, and states are counted down to −12 eV, or −17 for Sc 3d and Si 3p. A shell may have gaps between its marks, so its centre is a mean and needn't be a level. Weight in a distant band can pull a mark far out, and the centre too.", "Densities of states are of both spins, and are converged to about 5%, except beside narrow peaks and in dips. Those at the Fermi level are averaged over about 0.1 eV, so beside a steep edge they take in its tail.", "The rest of the states lies in shells that aren't named, such as most elements' outer s, or in no orbital, as between the atoms. Most metals' empty p shells aren't projected on, so their neighbours' counts and shares take in part of that weight.", "The d shell of Sc is wide enough to take in part of the neighbours' states, so its weight in the filled states and at the Fermi level can be too high."], "structure": {"cell": {"a": 3.992, "c": 10.04}, "sites": [["Sc", "2a", 0, 0, 0], ["Pd", "4d", 0, 0.5, 0.25], ["Si", "4e", 0, 0, 0.3875]], "relaxed_in": "r²SCAN", "starting_structure": "a calculated one, made by putting other elements into a structure from the Materials Project or the Crystallography Open Database and relaxing it with the learned potential PET-OMat"}, "values": {"filled_shells": {"Sc 3d": {"electrons_per_atom": 1.8, "centre_eV": -1.98, "lower_mark_eV": -6.3, "upper_mark_eV": -0.2}, "Pd 4d": {"electrons_per_atom": 9.3, "centre_eV": -4.14, "lower_mark_eV": -6.1, "upper_mark_eV": -2.1}, "Si 3p": {"electrons_per_atom": 3.0, "centre_eV": -3.93, "lower_mark_eV": -7.0, "upper_mark_eV": -0.8}}, "states_at_the_fermi_level_per_eV_per_atom": 0.51, "mean_states_per_eV_per_atom_in_ranges_from_the_fermi_level": {"−1.5 to 0 eV": 0.49, "−0.3 to 0 eV": 0.62, "0 to 0.3 eV": 0.43, "0 to 1.5 eV": 0.38}, "shares_at_the_fermi_level_percent": {"Sc 3d": 31, "Pd 4d": 30, "Si 3p": 26, "the rest": 12}, "states_at_the_fermi_level_per_eV_per_atom_of_its_element": {"Sc 3d": 0.8, "Pd 4d": 0.39, "Si 3p": 0.34}}, "ground_state": {"method": "r²SCAN", "program": "our DFT code", "energy_above_hull_meV_per_atom": 0, "magnetic_order": "none"}, "notes_on_the_results": {"notes": ["Within 1.5 eV of the Fermi level the density of states, per eV and atom and averaged over about 0.1 eV, is highest (0.65) at −0.75 eV. Within 1.5 eV of the Fermi level it is lowest (0.32) at +1.10 eV."]}, "run_times": {"this_property": ["Our DFT code, r²SCAN single point with density of states (5 atoms, 10×10×10 k-mesh, 18×18×18 k-mesh for the density of states): 30 s on 4 vCPUs (Intel Xeon)."]}}